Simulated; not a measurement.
{"formula": "TiRhPd", "space_group": "P6_3/mmc", "property": "Bader charges", "method": {"name": "r²SCAN, with Bader's analysis of the density", "program": "our DFT code", "known_error": "In our tests on over 100 crystals, our DFT code's and VASP's mean charges of an element differed by 0.01 e in the median, and by about 0.3 e at most, in perchlorates, where our DFT code's match a calculation with all the electrons."}, "notes": ["A Bader charge is not an oxidation state: in a salt it's usually smaller, and in an alloy it also counts how the atoms share the space.", "Our own script averages the atoms' charges, and gives any maximum of the density on a bond between two like atoms of a non-metal or metalloid to those atoms.", "Electrons between the atoms, as in an electride, count as an atom's unless the density has a maximum there."], "structure": {"cell": {"a": 4.359, "c": 5.356}, "sites": [["Ti", "2c", "1/3", "2/3", 0.25], ["Rh", "2d", "1/3", "2/3", 0.75], ["Pd", "2a", 0, 0, 0]], "relaxed_in": "r²SCAN", "starting_structure": "a calculated one from the Alexandria database"}, "values": {"mean_charges_e": {"Ti": 1.53, "Rh": -0.93, "Pd": -0.6}, "mean_basin_volumes_Å3": {"Ti": 9.3, "Rh": 18.0, "Pd": 16.7}}, "ground_state": {"method": "r²SCAN", "program": "our DFT code", "energy_above_hull_meV_per_atom": 79, "magnetic_order": "none"}, "run_times": {"this_property": ["Our DFT code, r²SCAN single point with Bader charges (6 atoms, 1,296 k-points): 14 s on 4 vCPUs (AMD EPYC)."]}}